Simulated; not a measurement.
{"formula": "Y3RhAg2", "space_group": "P-3m1", "property": "plasma frequency and Fermi velocity", "method": {"name": "r²SCAN", "program": "The DFT code and BoltzTraP2 26.3.1", "known_error": "In our tests on 28 metals, its plasma frequencies missed the measured ones by 13% in the median and were mostly too high, most of all in the magnets Fe and FeSn, at 1.7 and 2.6 times the measured."}, "notes": ["BoltzTraP2 interpolated the bands from 394 irreducible k-points. The sums over the Fermi surface are at 300 K, without spin–orbit coupling. The plasma frequency is Drude's, unscreened. All electrons are taken to have one mean free path λ, which isn't calculated. Correlations that make electrons heavier are left out."], "caution": "The crystal's structure or ground state is in some doubt; see the notes after the results.", "structure": {"cell": {"a": 5.004, "c": 6.195}, "sites": [["Y", "1a", 0, 0, 0], ["Y", "2d", "1/3", "2/3", 0.3503], ["Rh", "1b", 0, 0, 0.5], ["Ag", "2d", "1/3", "2/3", 0.8459]], "relaxed_in": "r²SCAN", "starting_structure": "a calculated one from the Alexandria database"}, "values": {"plasma_frequency_eV": 5.02, "rms_fermi_velocity_1e5_m_per_s": 5.61, "resistivity_times_mean_free_path_1e-16_ohm_m2": 11.5, "lowest_plasma_frequency_eV": 4.91, "highest_plasma_frequency_eV": 5.08, "resistivity_times_mean_free_path_along_best_axis_1e-16_ohm_m2": 11.2, "resistivity_times_mean_free_path_along_worst_axis_1e-16_ohm_m2": 12.2}, "ground_state": {"method": "r²SCAN", "program": "dft", "energy_above_hull_meV_per_atom": 13, "magnetic_order": "none"}, "notes_on_the_results": {"notes": ["The plasma frequency is 5.08 eV in the ab plane and 4.91 along c, with a root mean square of 5.02. On their own k-mesh, these sums have 0.69 states per eV and atom at the Fermi level.", "The resistivity times λ is 11.2 × 10⁻¹⁶ Ω m² in the ab plane and 12.2 along c, with a harmonic mean of 11.5.", "The remaining notes are on the crystal's structure and ground state.", "Another structure of this formula, one built by analogy with a form of Y₃RhPd₂, in space group Cmmm, lies 7 meV per atom below the crystal."]}, "run_times": {"this_property": ["r²SCAN single point with band energies, 2 runs (6 atoms, 448 k-points): 16 s (bands at 62 k-points) and 22 s (bands at 181 k-points) on 4 vCPUs (Intel Xeon).", "r²SCAN single point with band energies, 3 runs (6 atoms, 448 k-points): from 5 s to 10 s (both of those: bands at 320 k-points) on 16 vCPUs, summing to 24 s.", "BoltzTraP2, band interpolation and Boltzmann transport, 3 runs (6 atoms, 4 bands): from 6 s (62 irreducible k-points) to 7 s (394 irreducible k-points) on 4 vCPUs (AMD EPYC), summing to 19 s.", "Together these used 10 vCPU-minutes."]}}